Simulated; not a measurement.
{"formula": "BaZnCl4", "space_group": "Pbcn", "property": "surface energy and band edges", "of": {"face": "(0 1 1)", "termination": "Cl, with Cl at 0.61 Å beneath it as cut"}, "method": {"name": "r²SCAN+rVV10 on a slab", "program": "dft"}, "notes": ["The cut isn't flat, but goes round some atoms.", "The cut breaks 7.4 Ba–Cl (3.14 to 3.18 Å) and 1.8 Zn–Cl (2.26 Å) bonds per nm², for the two new faces together.", "The slab is bare and stoichiometric. A learned potential (PET-OMat) chose its cut and starting positions, from which r²SCAN+rVV10 relaxed it, with its middle held.", "The remaining notes are on the crystal's structure and ground state.", "The gap of a halide in r²SCAN+rVV10 is typically 25 to 35% too narrow, by our tests."], "caution": "Some of these results are doubtful; see the notes after them.", "values": {"surface_energy_J_per_m2": null, "ionisation_energy_eV": null, "electron_affinity_eV": null}, "structure": {"cell": {"a": 6.487, "b": 15.28, "c": 6.755}, "sites": [["Ba", "4c", 0, 0.1291, 0.25], ["Zn", "4c", 0, 0.3897, 0.25], ["Cl", "8d", 0.1425, 0.299, 0.0189], ["Cl", "8d", 0.2458, 0.037, 0.9071]], "relaxed_in": "r²SCAN+rVV10", "starting_structure": "a measured one from the Crystallography Open Database", "slab": {"atoms": 72, "thickness_A": 18.5, "surface_cell": {"a": 6.49, "b": 16.71, "gamma": 90.0}}}, "ground_state": {"method": "r²SCAN+rVV10", "program": "dft", "energy_above_hull_meV_per_atom": 0, "magnetic_order": "none"}, "notes_on_the_results": {"notes": ["More than 3.5 Å below the face, neighbouring atoms move 0.7 Å against each other as the slab relaxes, so it may no longer be a piece of this crystal. So its figures are unreliable, and none is given as a value."], "on_the_method": {"known_error": "None applies, since it gives no value."}}, "run_times": {"this_property": ["The learned potential PET-OMat, first guess at the structure, which DFT may not use (24 atoms): 11 s on 4 vCPUs (Intel Xeon).", "The learned potential PET-OMat, screening and relaxations of candidate slabs, 3 runs (at most 128 atoms): from 45 s (1 face) to 7.5 min (14 faces) on 16 vCPUs, summing to 9.8 min.", "r²SCAN+rVV10 relaxation in a fixed cell, 9 runs (cell with vacuum): from 12 s (24 atoms, 9 k-points, 6 steps) to 70 s (72 atoms, 6 k-points, 5 steps) on 16 vCPUs, summing to 5.5 min.", "r²SCAN+rVV10 single point, 9 runs (cell with vacuum): from 9 s (24 atoms, 12 k-points) to 59 s (72 atoms, 8 k-points) on 16 vCPUs (AMD EPYC), summing to 3.8 min.", "r²SCAN+rVV10 single point, 6 runs (24 atoms): from 17 s (4 k-points, cell with vacuum) to 29 s (12 k-points, cell with vacuum) on 4 vCPUs, summing to 2.3 min.", "r²SCAN+rVV10 single point with band energies, 4 runs (cell with vacuum): from 40 s (48 atoms, 12 k-points, bands at 16 k-points) to 2.0 min (72 atoms, 8 k-points, bands at 14 k-points) on 16 vCPUs (AMD EPYC), summing to 5.4 min.", "r²SCAN+rVV10 single point with band energies, 2 runs (24 atoms, bands at 1 k-point): 24 s (8 k-points) and 27 s (12 k-points) on 4 vCPUs (Intel Xeon).", "HSE06 single point, 4 runs: from 16 s (24 atoms, 8 k-points) to 49 s (48 atoms, 2 k-points, cell with vacuum) on 16 vCPUs, summing to 2.2 min.", "Together these used 7.4 vCPU-hours.", "These runs were for 5 cuts of its faces together."]}}